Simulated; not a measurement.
{"fragment": "cod", "formula": "C8H12", "abbreviations": {"cod": "1,5-cyclooctadiene, C8H12"}, "face": "PtSi(011)", "about": "Part of a network of reactions for the thermal atomic layer deposition of PtSi on itself. The slab was cut from the crystal at rev-vdW-DF2's lattice (a = 5.657, b = 3.626, c = 5.967 Å), and is 8.2 Å thick, with its lowest 50% of atoms held and Si outermost. In rev-vdW-DF2 it had the lowest surface energy of 37 endings of 9 low-index faces that aren't polar, each in its smallest cell, at chemical potentials midway between those of the film's equilibria with its two neighbouring solids. In rev-vdW-DF2's tests of this slab with Cl, CO and an adatom, a finer k-mesh than the energies' moved an energy of adsorption by up to 0.02 eV (1.4%), and more held layers by 0.11 eV (9.7%), where the percentages are of those energies' mean size.", "method": "Plane-wave PAW DFT. rev-vdW-DF2 made the structures and vibrations, from starts that learned potentials proposed, and r²SCAN+rVV10, optB88-vdW and RPBE are single points on those structures. optB88-vdW is close kin to rev-vdW-DF2, so their agreement shows little, and RPBE has no dispersion, so it binds large fragments too weakly. A star marks what is adsorbed. Each fragment is alone in its cell on a clean face, where a film that grows is crowded and rough. Energies are electronic, with no zero-point energy unless they say so. The slab is Pt48Si48, with its lowest 48 atoms held, in a cell of 1.58 nm² by 27.5 Å, with a dipole correction. Its k-mesh is 2×2 shifted for structures and 2×2 shifted for energies, which are extrapolated from a Gaussian smearing of 0.2 eV. Each energy had a search for lower electronic states. rev-vdW-DF2's also tested for a magnet, and the other methods have spin only where it found one. Free molecules and solids were relaxed in rev-vdW-DF2 too, in cells and meshes of their own, and each method has one cutoff for them and the slab. Atoms count as bonded within 1.22 times the sum of their covalent radii plus 0.1 Å, and hollows of different stacking aren't told apart. Wavenumbers are with the slab held still, so by the reduced mass the stretch of a bond to one of its atoms is too low, by up to about half where that atom is much the lighter.", "search": "The learned potential PET-MAD relaxed 112 starts, which were made by docking it at random sites. It then tried 96 changes to the lowest. Another learned potential relaxed 144 more starts. DFT relaxed 5 of the proposed structures.", "known_errors": ["Against 9 binding energies of H, O and small molecules on Ru, Rh and Ir, derived from measurements, the mean absolute error was 0.33 eV (29% of the mean size) in rev-vdW-DF2, 0.49 (43%) in r²SCAN+rVV10, 0.33 (29%) in optB88-vdW and 0.29 (25%) in RPBE. In rev-vdW-DF2, all of them were too strong. RPBE's error is mostly that of NH₃ and two alkanes, which it binds too weakly or not at all. In rev-vdW-DF2, 7 differences between them of over 0.2 eV (0.61 on average) were 25% off, and 100% had the right sign. So rev-vdW-DF2 missed our pass mark (0.2 eV and 25%, with differences under 50% off and 85% right in sign). Trends between faces are barely tested. No measured case had a halogen, a precursor or a large ligand, or was on Mo or a compound.", "A random 75 early fragments were searched again, about three times as hard and from another seed. In rev-vdW-DF2 that found a state over 0.1 eV lower (3% of a mean formation energy) in 6 of them, by at most 0.8 eV. The larger ones among them had had about 50 to 65 starts on PET-MAD, where later ones have 112."], "first_starts_that_became_something_else_on_PET-MAD": {"[CH]1[CH2][CH2][CH]2[CH][CH2][CH2][CH]12*": 3, "cyclo[CCH2CH2CHCHCH2CH2CH]* + H*": 2}, "adsorption_energy_eV": {"reaction": "cod(g) → cod*", "rev-vdW-DF2": -1.95, "r²SCAN+rVV10": -2.31, "optB88-vdW": -1.98, "RPBE": -1.0, "range": "1.31 eV, 72% of their mean size (0.36 eV without RPBE)", "signs": "agree"}, "formation_energy_eV": {"reaction": "8 CH4(g) → cod* + 10 H2(g)", "rev-vdW-DF2": 6.23, "r²SCAN+rVV10": 6.9, "optB88-vdW": 6.15, "RPBE": 8.29, "range": "2.14 eV, 31% of their mean size (0.75 eV without RPBE)", "signs": "agree"}, "desorption": {"about": "Whole, by detailed balance with an ideal gas, assuming that every collision sticks with no barrier, on 15 sites a nm². It may react sooner. The adsorbate's atoms vibrate harmonically on a rigid slab, with imaginary modes and those under 50 cm⁻¹ raised to that, which understates the entropy of what is loosely bound.", "°C": [200, 300, 400], "rev-vdW-DF2_zero_point_change_on_adsorbing_eV": 0.03, "free_energy_of_adsorption_at_10_Pa_eV": {"rev-vdW-DF2": [-0.53, -0.25, 0.04], "r²SCAN+rVV10": [-0.89, -0.6, -0.32], "optB88-vdW": [-0.56, -0.27, 0.01], "RPBE": [0.41, 0.7, 0.99]}, "log10_rate_constant_per_s": {"rev-vdW-DF2": [-1.8, 1.7, 4.1], "r²SCAN+rVV10": [-5.6, -1.4, 1.4], "optB88-vdW": [-2.1, 1.5, 3.9], "RPBE": [8.3, 10.0, 11.2], "range": [13.9, 11.4, 9.8], "range_without_RPBE": [3.8, 3.1, 2.7]}}, "in_rev-vdW-DF2": {"bonded": "C to 1 Si (×2)", "bonds_to_the_slab_Å": {"C11–Si(s)": [1.96], "C13–Si(s)": [1.95]}, "own_bonds_Å": {"C1–C3": 1.34, "C3–C5": 1.5, "C5–C8": 1.55, "C8–C11": 1.54, "C11–C13": 1.57, "C13–C15": 1.54, "C1–C18": 1.5, "C15–C18": 1.55}, "bader_charge_e": -1.07, "bader_charges_e": {"C1": -0.04, "C3": -0.04, "C5": 0.05, "C8": 0.04, "C11": -0.58, "C13": -0.59, "C15": 0.04, "C18": 0.05}, "work_function_eV": {"clean": 5.07, "with_it": 4.66}, "largest_move_of_a_slab_atom_Å": 0.26, "wavenumbers_cm-1": "26 57 69 131 180 202 209 272 305 331 344 458 530 565 585 696 718 754 808 845 855 903 958 960 967 988 1008 1032 1044 1088 1109 1126 1182 1204 1229 1242 1257 1273 1298 1304 1317 1334 1382 1418 1420 1433 1449 1652 2899 2902 2913 2923 2930 2939 2944 2947 2969 2979 3036 3058", "poses_and_their_eV_above_it_on_the_structures_mesh": [["C to 1 Si (×2)", 0.0], ["C to 1 Si (×2)", 0.13], ["C to 1 Pt; C to 1 Si (×3)", 0.26]], "structure_Å": "C1 0.00 0.00 4.71; H2 0.04 -1.02 5.10; C3 1.13 0.72 4.66; H4 2.06 0.26 5.03; C5 1.25 2.12 4.12; H6 0.38 2.72 4.44; H7 2.13 2.60 4.56; C8 1.38 2.23 2.58; H9 1.69 3.27 2.37; H10 2.20 1.59 2.23; C11 0.10 1.92 1.77; H12 -0.75 2.49 2.18; C13 -0.28 0.39 1.76; H14 0.61 -0.17 2.10; C15 -1.47 0.04 2.66; H16 -1.63 -1.05 2.62; H17 -2.40 0.50 2.26; C18 -1.31 0.47 4.14; H19 -2.15 0.06 4.72; H20 -1.38 1.56 4.21; Si(s) 0.40 2.65 -0.03; Si(s) -0.67 -0.29 -0.02"}, "run_times": ["a search for a fragment's poses with the learned potential PET-MAD (116 atoms): 742 s on 16 vCPUs (AMD EPYC).", "relaxations with a learned potential, and not DFT (116 atoms): 12 s on one shared H100.", "rev-vdW-DF2 relaxation of a slab, 6 runs (96 to 116 atoms): 43 to 955 s each on 16 vCPUs (AMD EPYC, Intel Xeon).", "rev-vdW-DF2 single point on a slab, with a search for lower electronic states, 3 runs (96 to 116 atoms): 36 to 480 s each on 16 vCPUs (AMD EPYC, Intel Xeon).", "r²SCAN+rVV10 single point on a slab, with a search for lower electronic states, 2 runs (96 to 116 atoms): 139 to 317 s each on 16 vCPUs (AMD EPYC, Intel Xeon).", "optB88-vdW single point on a slab, with a search for lower electronic states, 2 runs (96 to 116 atoms): 39 to 86 s each on 16 vCPUs (AMD EPYC, Intel Xeon).", "RPBE single point on a slab, with a search for lower electronic states, 2 runs (96 to 116 atoms): 25 to 52 s each on 16 vCPUs (AMD EPYC, Intel Xeon).", "rev-vdW-DF2 force constants of an adsorbate by finite differences in the DFT code, 4 runs (116 atoms): 723 to 2,724 s each on 16 vCPUs (AMD EPYC, Intel Xeon)."]}